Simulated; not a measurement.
{"formula": "SrAu2Al", "space_group": "Pnma", "property": "plasma frequency and Fermi velocity", "method": {"name": "r²SCAN", "program": "The DFT code and BoltzTraP2 26.3.1", "known_error": "In our tests on 28 metals, its plasma frequencies missed the measured ones by 13% in the median and were mostly too high, most of all in the magnets Fe and FeSn, at 1.7 and 2.6 times the measured."}, "notes": ["BoltzTraP2 interpolated the bands from 1800 irreducible k-points. The sums over the Fermi surface are at 300 K, without spin–orbit coupling. The plasma frequency is Drude's, unscreened. All electrons are taken to have one mean free path λ, which isn't calculated. Correlations that make electrons heavier are left out."], "values": {"plasma_frequency_eV": 3.42, "rms_fermi_velocity_1e5_m_per_s": 5.8, "resistivity_times_mean_free_path_1e-16_ohm_m2": 26.1, "lowest_plasma_frequency_eV": 2.37, "highest_plasma_frequency_eV": 4.37, "resistivity_times_mean_free_path_along_best_axis_1e-16_ohm_m2": 17.1, "resistivity_times_mean_free_path_along_worst_axis_1e-16_ohm_m2": 45.8}, "structure": {"cell": {"a": 7.8, "b": 7.064, "c": 6.467}, "sites": [["Sr", "4c", 0.0172, 0.25, 0.1536], ["Au", "8d", 0.1754, 0.0528, 0.5767], ["Al", "4c", 0.3628, 0.25, 0.8487]], "relaxed_in": "r²SCAN", "starting_structure": "a calculated one from the Alexandria database"}, "ground_state": {"method": "r²SCAN", "program": "dft", "energy_above_hull_meV_per_atom": 45, "magnetic_order": "none"}, "notes_on_the_results": {"notes": ["The plasma frequency is 4.37 eV along b, 3.21 along c and 2.37 along a, with a root mean square of 3.42. On their own k-mesh, these sums have 0.30 states per eV and atom at the Fermi level.", "The resistivity times λ is 17.1 × 10⁻¹⁶ Ω m² along b, 29.0 along c and 45.8 along a, with a harmonic mean of 26.1.", "The remaining notes are on the crystal's structure and ground state.", "The crystal lies 45 meV per atom above another structure of this formula, one built by analogy with a form of SrAu₂Cd, in space group Pnma too but with its atoms arranged differently."]}, "run_times": {"this_property": ["r²SCAN single point with band energies, 11 runs (16 atoms, 128 k-points): from 10 s (bands at 50 k-points) to 82 s (bands at 686 k-points) on 16 vCPUs, summing to 6.5 min.", "BoltzTraP2, band interpolation and Boltzmann transport, 5 runs (16 atoms): from 4 s (8 bands, 50 irreducible k-points) to 30 s (10 bands, 1,800 irreducible k-points) on 4 vCPUs (AMD EPYC), summing to 52 s.", "Together these used 1.8 vCPU-hours."]}}